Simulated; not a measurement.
{"formula": "CaGe(PO4)2", "space_group": "C2/c", "property": "lattice thermal conductivity", "of": {"temperature_K": 600}, "method": {"name": "the phonons' Boltzmann equation with three-phonon, four-phonon and isotope scattering, and wave-like tunnelling between branches, on forces from r²SCAN", "program": "The DFT code, phono3py 4.13 and FourPhonon 1.3, with our own scripts for the force constants", "known_error": "In our test of r²SCAN near 300 K on 7 crystals with such strongly damped phonons, it was typically a factor of 1.4 from the measured value, and mostly too low."}, "notes": ["The conductivity is a mean over directions, for the perfect lattice as it is at 0 K, whether or not that survives to this temperature.", "The force constants were fitted to the forces in 70 randomly displaced supercells, with Born charges found by perturbation theory with r²SCAN.", "The strongest bonds set the cubic forces' share, which says little of a loosely held atom.", "The carriers' medians are weighted by the heat that each mode carries, and that of the free path needn't be the product of the other two. These medians follow whichever modes still carry the heat, so more scattering can raise them.", "Branches are counted from the lowest at each wavevector.", "The phonons' mesh has 270 wavevectors, and a listed mode's share of the heat is that of all its equivalent wavevectors together. The modes nearest Γ also stand for the longer waves that the mesh misses, so their shares, and those of the lowest frequencies, depend on the mesh. The four-phonon rates are sampled at random, so the lifetime and share of a mode that is scattered mostly that way can be far off.", "Tunnelling between branches is in the conductivity, and is left out of the shares of the heat and of the medians.", "The grains' walls are taken to scatter every phonon. The values by axis within one grain have the bulk crystal's tunnelling.", "An element's sites are numbered in the order in which the structure lists them.", "Wavevectors q are in the reciprocal axes of the conventional cell.", "The remaining notes are on the crystal's structure and ground state.", "The gap in r²SCAN is typically 20 to 30% too narrow, by our tests."], "caution": "Some of these results are doubtful; see the notes after them.", "structure": {"cell": {"a": 15.698, "b": 5.082, "c": 7.781, "beta": 116.88}, "sites": [["Ca", "4e", 0, 0.6701, 0.25], ["Ge", "4c", 0.25, 0.25, 0], ["P", "8f", 0.1423, 0.2364, 0.256], ["O", "8f", 0.0444, 0.2777, 0.0925], ["O", "8f", 0.1432, 0.0296, 0.8577], ["O", "8f", 0.1611, 0.4659, 0.4027], ["O", "8f", 0.2258, 0.2289, 0.2067]], "relaxed_in": "r²SCAN", "starting_structure": "a measured one from the Crystallography Open Database"}, "values": {"conductivity_W_per_m_K": 2.4, "conductivity_by_axis_W_per_m_K": {"a": 1.8, "b": 3.2, "c": 2.3}, "isotopically_pure_conductivity_W_per_m_K": 2.4, "conductivity_in_100_nm_grains_W_per_m_K": 2.2, "conductivity_by_axis_within_one_100_nm_grain_W_per_m_K": {"a": 1.6, "b": 2.9, "c": 2.0}, "frequency_below_which_heat_is_carried_in_100_nm_grains_cm-1": {"50%": 93, "90%": 437}, "percent_of_heat_by_the_lowest_three_branches_in_100_nm_grains": 60, "lattice_thermal_diffusivity_mm2_per_s": 0.78, "isochoric_heat_capacity_MJ_per_m3_K": 3.09, "heat_carriers": {"median_free_path_nm": 7.7, "median_speed_km_per_s": 3.5, "median_lifetime_ps": 1.9, "percent_of_heat_capacity_that_carries_half_the_heat": 0.78}, "frequency_below_which_heat_is_carried_cm-1": {"50%": 84, "90%": 391}, "percent_of_heat_by_frequency_cm-1": {"0 to 100": 60, "100 to 200": 19, "200 to 300": 6, "300 to 400": 4, "400 to 500": 3, "500 to 600": 1, "600 to 700": 1, "700 to 800": 0, "800 to 900": 0, "900 to 1000": 1, "over 1000": 4}, "percent_of_heat_by_branch": {"1": 18, "2": 25, "3": 22, "4": 3, "5": 2, "6": 2, "7 to 72": 28}, "modes_that_carry_the_most_heat": [{"branch": 3, "at": "q = (1/3, 0, −1/5)", "equivalent_wavevectors": 2, "frequency_cm-1": 56, "speed_km_per_s": 6.0, "lifetime_ps": 8.2, "percent_of_heat": 3.8}, {"branch": 2, "at": "q = (0, 1/9, 0)", "equivalent_wavevectors": 2, "frequency_cm-1": 36, "speed_km_per_s": 4.8, "lifetime_ps": 14, "percent_of_heat": 3.3}, {"branch": 3, "at": "q = (0, 1/9, 0)", "equivalent_wavevectors": 2, "frequency_cm-1": 62, "speed_km_per_s": 8.2, "lifetime_ps": 4.0, "percent_of_heat": 2.8}, {"branch": 3, "at": "q = (1/3, 1/9, −1/5)", "equivalent_wavevectors": 4, "frequency_cm-1": 84, "speed_km_per_s": 7.2, "lifetime_ps": 2.6, "percent_of_heat": 2.8}, {"branch": 2, "at": "q = (0, 0, 1/5)", "equivalent_wavevectors": 2, "frequency_cm-1": 46, "speed_km_per_s": 4.5, "lifetime_ps": 10, "percent_of_heat": 2.6}, {"branch": 3, "at": "q = (1/3, 1/9, 0)", "equivalent_wavevectors": 4, "frequency_cm-1": 79, "speed_km_per_s": 7.1, "lifetime_ps": 2.4, "percent_of_heat": 2.3}, {"branch": 3, "at": "q = (1/3, 0, 0)", "equivalent_wavevectors": 2, "frequency_cm-1": 47, "speed_km_per_s": 5.6, "lifetime_ps": 6.3, "percent_of_heat": 2.2}, {"branch": 1, "at": "q = (1/3, 1/9, −1/5)", "equivalent_wavevectors": 4, "frequency_cm-1": 45, "speed_km_per_s": 3.8, "lifetime_ps": 7.2, "percent_of_heat": 2.1}], "heat_capacity_weighted_anharmonic_linewidth_percent_of_frequency": 4.1, "cubic_forces_at_classical_thermal_displacements_percent_of_harmonic": 18, "four_phonon_percent_of_heat_carrying_phonons_scattering": 18, "tunnelling_percent_of_conductivity": 28}, "ground_state": {"method": "r²SCAN", "program": "dft", "energy_above_hull_meV_per_atom": 0, "magnetic_order": "none"}, "notes_on_the_results": {"notes": ["The conductivity would be 19% higher without four-phonon scattering, and unchanged in the relaxation-time approximation.", "Our own correction for the longest sound waves, which phono3py's mesh samples poorly, gives 11% of the conductivity.", "Tunnelling isn't calculated again for the mean values without four-phonon scattering, with one isotope of each element and in grains, but is held at 0.67 W/(m K).", "By the fitted force constants, the lowest optical mode at Γ is 99 cm⁻¹, moving the atoms mostly along b, with 51% of its kinetic energy on Ca and 44% on O (20% on O3 and 15% on O2); and the lowest mode of the waves that double the cell, at the zone-boundary point q = (1, 0, 0), is 66 cm⁻¹, moving the atoms mostly along c, with 44% of its kinetic energy on O (14% on O4 and 12% on O3), 33% on Ge and 22% on P.", "At 600 K its phonons are strongly damped. Heat then also shifts their frequencies, which is left out, and can change the value by a third or more.", "A separate calculation of its harmonic spectrum, by frozen waves, found no imaginary mode at its own wavevectors."]}, "run_times": {"this_property": ["Drawing of randomly displaced supercells: 3 s on 4 vCPUs (AMD EPYC).", "r²SCAN single point, 70 runs: from 9 s (120 atoms, 2 k-points) to 31 s (120 atoms, 4 k-points) on 16 vCPUs, summing to 17 min.", "r²SCAN single point, 4 runs (72 atoms, 4 k-points): 16 to 20 s each on 4 vCPUs (AMD EPYC), summing to 71 s.", "r²SCAN DFPT permittivity and Born charges with their ground state (24 atoms, 36 k-points, further k-points of its own for the field's response): 17 s on 16 vCPUs (AMD EPYC).", "phono3py and FourPhonon, phonon Boltzmann transport with three-phonon scattering and randomly sampled four-phonon processes, after a fit of force constants to given forces (24 atoms, 270 three-phonon q-points): 6.9 min on 16 vCPUs (AMD EPYC).", "Together these used 6.6 vCPU-hours."]}}